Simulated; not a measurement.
{"formula": "AgTiF6", "space_group": "P-1", "property": "surface energy and band edges", "of": {"face": "(0 1 -1)", "termination": "F, with 2 F at 1.08 Å beneath it as cut"}, "method": {"name": "r²SCAN on a slab, with HSE06 for the band edges that are marked so", "program": "dft", "known_error": "Magnets with a gap are untested, and on ten faces of other crystals ionisation energies were on average 0.8 eV too low in r²SCAN and 0.4 eV off in HSE06, and up to 1.7 and 1.1 too low."}, "notes": ["The slab was started in the crystal's magnetic order, and no other was tried at the face.", "The moments are sizes, for each element's outermost atoms, however deep those lie. Each is within a sphere whose radius is about 0.4 of its atom's shortest bond, so a change in that bond at the face changes the value by that alone.", "The cut breaks 7.2 Ag–F (2.46 Å) bonds per nm², for the two new faces together.", "The slab's atoms weren't shaken in DFT, so any distortion that orders the orbitals at the face may have been missed. In our tests with a U on six faces whose ions have a choice of orbitals, shaking lowered two surface energies, by 12 and 23%.", "The slab is bare and stoichiometric. A learned potential (PET-OMat) chose its cut and starting positions, from which r²SCAN relaxed it, with its middle held. A reconstruction may have been missed.", "The remaining notes are on the crystal's structure and ground state.", "r²SCAN can choose the wrong magnetic order, or give one to a crystal that really has none."], "caution": "Some of these results are doubtful; see the notes after them.", "values": {"surface_energy_J_per_m2": 0.17, "ionisation_energy_eV": 8.99, "electron_affinity_eV": 7.94, "ionisation_energy_hse06_eV": 10.27, "electron_affinity_hse06_eV": 7.32, "gap_at_face_eV": 1.05, "tensile_surface_stress_averaged_over_directions_N_per_m": 0.1, "outer_atoms_move_out_from_slab_middle_A": {"F": -0.04}, "moment_within_spheres_of_topmost_atoms_μB": {"Ag": 0.6}, "their_moment_within_spheres_in_the_crystal_μB": {"Ag": 0.61}}, "structure": {"cell": {"a": 5.07, "b": 5.2, "c": 5.788, "alpha": 93.59, "beta": 116.8, "gamma": 119.23}, "sites": [["Ag", "1a", 0, 0, 0], ["Ti", "1g", 0, 0.5, 0.5], ["F", "2i", 0.1271, 0.3988, 0.2635], ["F", "2i", 0.1506, 0.2946, 0.7118], ["F", "2i", 0.474, 0.8818, 0.7291]], "relaxed_in": "r²SCAN", "starting_structure": "a measured one from the Crystallography Open Database", "slab": {"atoms": 80, "thickness_A": 19.9, "surface_cell": {"a": 5.5, "b": 10.14, "gamma": 90.8}}}, "ground_state": {"method": "r²SCAN", "program": "dft", "energy_above_hull_meV_per_atom": 0, "magnetic_order": "antiferromagnetic"}, "notes_on_the_results": {"notes": ["Those differ slightly, which adds to the error of any difference between the runs, and can by itself fail a check.", "The remaining notes are on the crystal's structure and ground state.", "Without a U, the gap in r²SCAN of a compound with moments on an open d shell can be several times too narrow."]}, "run_times": {"this_property": ["The learned potential PET-OMat, first guess at the structure, which DFT may not use (16 atoms): 13 s on 4 vCPUs (Intel Xeon).", "The learned potential PET-OMat, screening and relaxations of candidate slabs, 4 runs: from 3.2 min (at most 96 atoms, 1 face) to 7.9 min (at most 96 atoms, 13 faces) on 16 vCPUs, summing to 19 min.", "r²SCAN relaxation in a fixed cell, 5 runs (spin-polarised, cell with vacuum): from 46 s (80 atoms, 6 k-points, 5 steps) to 7.7 min (160 atoms, 9 k-points, 8 steps) on 16 vCPUs, summing to 18 min.", "r²SCAN single point, 12 runs (spin-polarised): from 6 s (16 atoms, 56 k-points) to 5.9 min (96 atoms, 12 k-points, cell with vacuum) on 16 vCPUs, summing to 22 min.", "r²SCAN single point with band energies, 3 runs (spin-polarised, cell with vacuum): from 2.0 min (80 atoms, 8 k-points, bands at 22 k-points) to 8.9 min (160 atoms, 12 k-points, bands at 17 k-points) on 16 vCPUs (AMD EPYC), summing to 18 min.", "r²SCAN single point with band energies (16 atoms, 32 k-points, bands at 1 k-point, spin-polarised): 33 s on 4 vCPUs (Intel Xeon).", "HSE06 single point with band energies (16 atoms, 32 k-points, bands at 1 k-point, spin-polarised): 55 s on 16 vCPUs (Intel Xeon).", "HSE06 single point, 3 runs (spin-polarised, cell with vacuum): from 2.5 min (48 atoms, 6 k-points) to 11 min (96 atoms, 4 k-points) on 16 vCPUs, summing to 22 min.", "r²SCAN relaxation in a fixed cell (96 atoms, 4 k-points, spin-polarised, cell with vacuum, 12 steps): 26 min on 16 vCPUs (AMD EPYC).", "Together these used 34 vCPU-hours.", "These runs were for 3 cuts of its faces together."]}}